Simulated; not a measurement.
{"material": "amorphous Hf₀.₅Mg₀.₅O₀.₉₁N₀.₃₉ on GaN", "family": "amorphous insulators on GaN and silicon carbide", "design": {"channel": "GaN", "host": "Hf", "guest": "Mg", "share": 0.5, "nitrogen": 0.3}, "what": "one cell of amorphous Hf₀.₅Mg₀.₅O₀.₉₁N₀.₃₉", "formula": "Hf25Mg25N20O45", "method": "Quenched from the melt with the learned potential PET-MAD, which also gave the vibrations, and relaxed with its cell in r²SCAN (our DFT code). The gap with vibrations is from one snapshot, so its difference from the gap at rest is noisy. A gap is at Γ. It passes over one filled level for every 20 anions, and up to as many empty ones that are spread over fewer than ten atoms. The optical permittivity is from r²SCAN in VASP.", "check_against_measurements": {"summary": "Barriers for holes were compared with 18 photoemission values from three groups, mostly of simple oxides on GaN. A change of insulator within one group's values was 0.63 eV off, against 1.03 eV for predicting no change, but among the metal oxides alone it was hardly better than predicting no change. Barriers for electrons failed the same check (1.6 eV off, no better than no change), and oxynitrides, the interface's own dipole and the other properties are unchecked.", "properties": {"barrier for holes": {"bar": "missed, with an error in a change of 0.63 eV, where 0.5 was allowed and predicting no change gives 1.03", "least_change_taken_as_resolved": "0.65 eV"}}, "failed": {"barrier for electrons": "an error in a change of 1.63 eV, against a bar of 0.50 and 1.60 for predicting no change"}}, "known_limit": "Against 12 measured cases on GaN and SiC, ten of this method's conduction edges were within about 0.8 eV, as often high as low. MgO's was about 3 eV too low, and that of an oxide of Al and Ti 1.5 eV too high. So a change in the barrier for electrons between insulators was no better than predicting none.", "caveats": ["By our own rule, a cell is partly crystallised if its cations' strongest Bragg peak is over half a perfect crystal's. Glassy ones have 0.15 to 0.4 of it, and some lie between.", "The hybrid's gaps of these glasses can miss those of real films by about 2 eV either way. Silica's is 9.9 eV against a measured 8.9 (Afanas'ev and Stesmans, 2000), and MgO's barriers on GaN are 2.3 eV for holes and 0.1 for electrons, against a measured 1.2 and 2.8 (Supardan and colleagues, 2019)."], "quench_ps": 14.1, "partly_crystallised": false, "density_g_cm3": 6.962, "optical_permittivity_zz": 4.343, "gap_ev": {"r2scan": 3.25, "hse06": 4.023, "dielectric_dependent_pbe0": 4.593, "dielectric_dependent_pbe0_with_vibrations": 4.368}, "cations": {"Hf": {"anions_around": 5.76, "median_bond_angstrom": 2.133}, "Mg": {"anions_around": 4.64, "median_bond_angstrom": 2.057}}, "largest_force_left_ev_angstrom": 0.012, "structure_from_learned_potential": {"lattice_angstrom": [[11.329, 0.0, 0.0], [0.0, 11.329, 0.0], [0.0, 0.0, 11.329]], "sites_fractional": [["O", 0.9754, 0.8485, 0.496], ["O", 0.003, 0.3132, 0.9651], ["O", 0.5498, 0.6453, 0.1715], ["N", 0.3371, 0.2054, 0.3188], ["Hf", 0.176, 0.1986, 0.2411], ["O", 0.4428, 0.2023, 0.7988], ["O", 0.7166, 0.2284, 0.9106], ["Hf", 0.6902, 0.403, 0.8892], ["Mg", 0.6343, 0.7041, 0.0162], ["Hf", 0.4298, 0.9178, 0.5507], ["N", 0.0523, 0.4863, 0.5294], ["Hf", 0.499, 0.9685, 0.0249], ["Mg", 0.864, 0.208, 0.5991], ["Mg", 0.0662, 0.9982, 0.8292], ["Hf", 0.6449, 0.4318, 0.5584], ["O", 0.1054, 0.5933, 0.3189], ["Hf", 0.1224, 0.3025, 0.8385], ["Mg", 0.2285, 0.8648, 0.2542], ["Hf", 0.2467, 0.5207, 0.2011], ["Hf", 0.0364, 0.6839, 0.4775], ["O", 0.0754, 0.8052, 0.1661], ["N", 0.6525, 0.609, 0.576], ["O", 0.8942, 0.9823, 0.8086], ["O", 0.5524, 0.3678, 0.0114], ["Hf", 0.4654, 0.0914, 0.2536], ["Mg", 0.4029, 0.7273, 0.1142], ["O", 0.2822, 0.0038, 0.5953], ["N", 0.9454, 0.6558, 0.6405], ["O", 0.2513, 0.3072, 0.6467], ["N", 0.4076, 0.4246, 0.1875], ["O", 0.6908, 0.5381, 0.0125], ["Hf", 0.9424, 0.4513, 0.6742], ["O", 0.3067, 0.6898, 0.2496], ["Mg", 0.9709, 0.6697, 0.2148], ["Mg", 0.8044, 0.0821, 0.911], ["O", 0.6843, 0.8021, 0.3252], ["Mg", 0.3341, 0.075, 0.75], ["Mg", 0.8199, 0.5105, 0.4082], ["N", 0.819, 0.5145, 0.8121], ["O", 0.0913, 0.2378, 0.4091], ["O", 0.6358, 0.0024, 0.8838], ["N", 0.51, 0.2945, 0.5384], ["O", 0.985, 0.1686, 0.1921], ["N", 0.6252, 0.0037, 0.1563], ["Hf", 0.302, 0.6744, 0.4221], ["Mg", 0.8638, 0.8527, 0.9265], ["O", 0.1998, 0.6645, 0.5853], ["Mg", 0.2516, 0.062, 0.9836], ["N", 0.395, 0.9167, 0.1779], ["N", 0.8002, 0.7507, 0.0752], ["Mg", 0.605, 0.1512, 0.7902], ["Mg", 0.1151, 0.2027, 0.5818], ["Hf", 0.6374, 0.8996, 0.7366], ["Mg", 0.5216, 0.8601, 0.308], ["O", 0.7771, 0.1656, 0.4295], ["Mg", 0.6051, 0.6526, 0.3906], ["O", 0.7611, 0.323, 0.1383], ["O", 0.5308, 0.0342, 0.6496], ["N", 0.6375, 0.4675, 0.3542], ["O", 0.1915, 0.8152, 0.4203], ["Hf", 0.3818, 0.3036, 0.0395], ["Hf", 0.9473, 0.341, 0.128], ["O", 0.1803, 0.1321, 0.8263], ["Hf", 0.0159, 0.9791, 0.1444], ["O", 0.7227, 0.7651, 0.8366], ["O", 0.8927, 0.9504, 0.2861], ["N", 0.4562, 0.749, 0.4567], ["O", 0.4895, 0.7842, 0.9755], ["N", 0.5167, 0.0091, 0.4154], ["N", 0.9911, 0.7207, 0.9035], ["O", 0.9458, 0.5272, 0.1061], ["Mg", 0.3825, 0.8118, 0.8408], ["O", 0.0856, 0.8797, 0.7037], ["Hf", 0.2182, 0.4822, 0.5972], ["Hf", 0.7775, 0.6655, 0.6954], ["Hf", 0.4226, 0.3398, 0.7009], ["Mg", 0.4848, 0.6554, 0.6283], ["N", 0.4591, 0.1449, 0.0641], ["O", 0.5929, 0.4004, 0.7432], ["Hf", 0.4295, 0.3475, 0.3659], ["Mg", 0.1389, 0.7607, 0.0046], ["O", 0.2992, 0.3763, 0.8933], ["Hf", 0.7593, 0.8934, 0.1823], ["O", 0.9942, 0.0752, 0.5525], ["Hf", 0.8682, 0.6096, 0.9759], ["O", 0.1138, 0.9568, 0.9931], ["O", 0.1478, 0.0211, 0.2584], ["O", 0.2281, 0.2058, 0.0696], ["Hf", 0.6138, 0.1361, 0.5104], ["Mg", 0.2659, 0.5482, 0.8785], ["O", 0.1244, 0.4997, 0.7708], ["Hf", 0.5898, 0.4765, 0.1661], ["O", 0.8629, 0.9882, 0.0469], ["N", 0.0028, 0.2844, 0.7065], ["Mg", 0.7398, 0.296, 0.3144], ["O", 0.887, 0.6638, 0.373], ["O", 0.9001, 0.3897, 0.3137], ["Mg", 0.1286, 0.9351, 0.537], ["O", 0.2403, 0.7205, 0.8485], ["Mg", 0.8176, 0.8227, 0.4339], ["O", 0.7198, 0.137, 0.6594], ["O", 0.3647, 0.9743, 0.8905], ["O", 0.7599, 0.8497, 0.6127], ["Hf", 0.086, 0.7112, 0.7535], ["Mg", 0.6378, 0.2045, 0.0815], ["Hf", 0.0634, 0.409, 0.3701], ["N", 0.3016, 0.4803, 0.4256], ["N", 0.1283, 0.3803, 0.2013], ["O", 0.3783, 0.5215, 0.6931], ["Mg", 0.9175, 0.9347, 0.6415], ["O", 0.5745, 0.2355, 0.2883], ["N", 0.8125, 0.3934, 0.5591], ["N", 0.4871, 0.8149, 0.7], ["O", 0.2518, 0.6067, 0.0468], ["Mg", 0.9399, 0.101, 0.379]]}, "structure_after_r2scan": {"lattice_angstrom": [[11.442, -0.092, 0.07], [-0.092, 11.333, 0.088], [0.07, 0.088, 11.167]], "sites_fractional": [["O", 0.9972, 0.8363, 0.4828], ["O", 0.0084, 0.3125, 0.9644], ["O", 0.5427, 0.6539, 0.1719], ["N", 0.338, 0.2012, 0.3225], ["Hf", 0.1797, 0.1979, 0.2424], ["O", 0.442, 0.2159, 0.8207], ["O", 0.7144, 0.2277, 0.8973], ["Hf", 0.6885, 0.4033, 0.8926], ["Mg", 0.6316, 0.7111, 0.004], ["Hf", 0.4074, 0.9256, 0.543], ["N", 0.0502, 0.4766, 0.5344], ["Hf", 0.4999, 0.9692, 0.0208], ["Mg", 0.8609, 0.1915, 0.6001], ["Mg", 0.0673, 0.9982, 0.8253], ["Hf", 0.6411, 0.431, 0.5644], ["O", 0.0985, 0.5874, 0.3206], ["Hf", 0.1239, 0.3039, 0.8323], ["Mg", 0.2378, 0.8715, 0.2583], ["Hf", 0.2468, 0.5193, 0.2085], ["Hf", 0.0244, 0.6635, 0.482], ["O", 0.0749, 0.8043, 0.1715], ["N", 0.6536, 0.6077, 0.5808], ["O", 0.8961, 0.9826, 0.8028], ["O", 0.5597, 0.3646, 0.0219], ["Hf", 0.4609, 0.0878, 0.253], ["Mg", 0.3981, 0.7303, 0.1141], ["O", 0.2671, 0.0334, 0.5971], ["N", 0.942, 0.6476, 0.6454], ["O", 0.2503, 0.3128, 0.6542], ["N", 0.4065, 0.4232, 0.1888], ["O", 0.6847, 0.5428, 0.0135], ["Hf", 0.934, 0.4419, 0.6781], ["O", 0.2965, 0.6964, 0.253], ["Mg", 0.9741, 0.6645, 0.2181], ["Mg", 0.8025, 0.081, 0.9036], ["O", 0.6896, 0.805, 0.3251], ["Mg", 0.3426, 0.0865, 0.7472], ["Mg", 0.8133, 0.4984, 0.4001], ["N", 0.8184, 0.5148, 0.8189], ["O", 0.0971, 0.233, 0.4128], ["O", 0.6334, 0.0015, 0.8751], ["N", 0.5035, 0.3015, 0.5496], ["O", 0.9902, 0.1649, 0.1969], ["N", 0.6304, 0.0075, 0.1467], ["Hf", 0.309, 0.6812, 0.426], ["Mg", 0.8626, 0.8531, 0.9225], ["O", 0.1897, 0.6675, 0.5748], ["Mg", 0.2487, 0.064, 0.9793], ["N", 0.4011, 0.9156, 0.1795], ["N", 0.7941, 0.7541, 0.071], ["Mg", 0.5959, 0.1522, 0.7843], ["Mg", 0.1285, 0.1834, 0.586], ["Hf", 0.6404, 0.9168, 0.7156], ["Mg", 0.5254, 0.8526, 0.3101], ["O", 0.7766, 0.1607, 0.4302], ["Mg", 0.6168, 0.6548, 0.3971], ["O", 0.7711, 0.3021, 0.1331], ["O", 0.5042, 0.0539, 0.6496], ["N", 0.6359, 0.466, 0.3515], ["O", 0.2595, 0.8576, 0.4381], ["Hf", 0.3883, 0.3017, 0.0353], ["Hf", 0.9497, 0.335, 0.1273], ["O", 0.181, 0.1348, 0.8245], ["Hf", 0.0182, 0.9765, 0.1456], ["O", 0.7137, 0.774, 0.8287], ["O", 0.8928, 0.948, 0.2881], ["N", 0.4665, 0.7378, 0.4544], ["O", 0.4845, 0.7864, 0.9707], ["N", 0.5169, 0.0016, 0.4169], ["N", 0.9891, 0.7211, 0.9067], ["O", 0.9396, 0.5239, 0.1113], ["Mg", 0.3817, 0.8194, 0.8345], ["O", 0.0851, 0.8762, 0.7022], ["Hf", 0.2165, 0.4834, 0.5963], ["Hf", 0.774, 0.6692, 0.6966], ["Hf", 0.4162, 0.3534, 0.718], ["Mg", 0.49, 0.6647, 0.6274], ["N", 0.4638, 0.1457, 0.0692], ["O", 0.5865, 0.4133, 0.7515], ["Hf", 0.4265, 0.345, 0.3728], ["Mg", 0.1379, 0.764, 0.0059], ["O", 0.3069, 0.3851, 0.8898], ["Hf", 0.7596, 0.8965, 0.1779], ["O", 0.9914, 0.068, 0.5489], ["Hf", 0.8639, 0.6095, 0.9813], ["O", 0.1152, 0.9542, 0.9913], ["O", 0.1533, 0.0201, 0.2538], ["O", 0.2345, 0.2068, 0.0684], ["Hf", 0.6035, 0.1369, 0.501], ["Mg", 0.2663, 0.5543, 0.879], ["O", 0.1251, 0.5019, 0.7739], ["Hf", 0.5802, 0.4876, 0.1688], ["O", 0.8696, 0.9902, 0.0436], ["N", 0.0019, 0.2772, 0.7066], ["Mg", 0.7381, 0.2861, 0.3096], ["O", 0.8787, 0.655, 0.374], ["O", 0.8983, 0.3774, 0.3168], ["Mg", 0.1342, 0.9346, 0.5343], ["O", 0.238, 0.7256, 0.847], ["Mg", 0.8312, 0.8268, 0.4234], ["O", 0.7124, 0.1004, 0.6534], ["O", 0.3655, 0.9809, 0.8898], ["O", 0.7708, 0.8445, 0.6033], ["Hf", 0.0841, 0.7073, 0.7557], ["Mg", 0.6421, 0.1972, 0.0739], ["Hf", 0.0591, 0.4, 0.3735], ["N", 0.2985, 0.4823, 0.4229], ["N", 0.1288, 0.3787, 0.2035], ["O", 0.3734, 0.5336, 0.6932], ["Mg", 0.9248, 0.9261, 0.6372], ["O", 0.5727, 0.2236, 0.319], ["N", 0.8046, 0.3824, 0.5665], ["N", 0.4858, 0.8301, 0.6877], ["O", 0.2545, 0.6087, 0.0506], ["Mg", 0.9374, 0.1022, 0.3767]]}, "run_times": ["r²SCAN and HSE06 on the channel's crystal in our DFT code (4 atoms): 11 s on 16 vCPUs (Intel Xeon).", "melt, quench and vibrations of the glass with PET-MAD, 6 runs (115 atoms): 2,309 to 3,335 s each on 4 vCPUs (AMD EPYC).", "r²SCAN relaxation of the glass in our DFT code, 6 runs (115 atoms): 183 to 632 s each on 16 vCPUs (AMD EPYC, Intel Xeon).", "levels of the glass in our DFT code, once with HSE06 and twice with dielectric-dependent PBE0, 6 runs (115 atoms): 439 to 1,338 s each on 16 vCPUs (AMD EPYC, Intel Xeon).", "melt and quench of the insulator on the channel with PET-MAD, 10 runs (296 atoms): 740 to 1,300 s each on 16 vCPUs (AMD EPYC, Intel Xeon).", "r²SCAN relaxation of the stack in our DFT code, 10 runs (386 atoms): 496 to 1,217 s each on 16 vCPUs (AMD EPYC, Intel Xeon)."]}